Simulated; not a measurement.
{"formula": "La3SbO7", "space_group": "P-1", "property": "relaxed structure and formation energy", "method": {"name": "r²SCAN", "program": "dft", "known_error": "On oxides and halides in our tests, it missed measured formation enthalpies by 0.07 eV per atom and volumes by 1% on average. Its competing phases and elements may have used any of our builds. Put on one zero, their energies agreed within 0.13 meV per atom in nine of ten, but about one magnetic run in fifty ended in another state."}, "notes": ["A learned potential took the relaxation's first steps, and DFT finished it. No distortion of lower symmetry was looked for, except any that an order of spins or orbitals brings, so the crystal may be unstable against one.", "The values with spin–orbit coupling rest on a further run, with no atom moved. All the others leave it out.", "The hull is built from a list of measured and predicted phases of these elements, in the same method. Most of those were relaxed by a learned potential and then loosely by DFT, which in a few left the potential's cell as it was.", "A label such as La1 counts that element's sites, in the structure's order.", "The formation energy is relative to double hcp La, rhombohedral Sb and O₂ molecules.", "The gap in r²SCAN is typically 20 to 30% too narrow, by our tests."], "structure": {"cell": {"a": 6.716, "b": 6.735, "c": 7.866, "alpha": 73.1, "beta": 89.93, "gamma": 82.54}, "sites": [["La", "2i", 0.2527, 0.484, 0.3815], ["La", "2i", 0.2583, 0.4741, 0.8801], ["La", "2i", 0.4622, 0.9958, 0.2522], ["Sb", "1a", 0, 0, 0], ["Sb", "1b", 0, 0, 0.5], ["O", "2i", 0.0738, 0.6861, 0.602], ["O", "2i", 0.0756, 0.6904, 0.0525], ["O", "2i", 0.0799, 0.9506, 0.263], ["O", "2i", 0.2775, 0.0616, 0.5136], ["O", "2i", 0.2793, 0.0614, 0.9566], ["O", "2i", 0.4346, 0.3594, 0.1646], ["O", "2i", 0.4469, 0.3659, 0.6551]], "relaxed_in": "r²SCAN", "before_relaxation": {"source": "a guess, made by putting other elements into another crystal's structure, and relaxing or resizing it with learned potentials", "space_group": "P-1", "cell": {"a": 6.697, "b": 6.734, "c": 7.87, "alpha": 73.12, "beta": 89.9, "gamma": 82.43}, "sites": [["La", "2i", 0.2525, 0.4833, 0.3816], ["La", "2i", 0.2579, 0.4745, 0.8801], ["La", "2i", 0.4627, 0.9959, 0.2521], ["Sb", "1a", 0, 0, 0], ["Sb", "1b", 0, 0, 0.5], ["O", "2i", 0.0743, 0.6852, 0.6025], ["O", "2i", 0.0741, 0.6893, 0.0527], ["O", "2i", 0.0796, 0.9495, 0.2633], ["O", "2i", 0.2785, 0.0613, 0.5132], ["O", "2i", 0.2807, 0.059, 0.9575], ["O", "2i", 0.4333, 0.3594, 0.1644], ["O", "2i", 0.4474, 0.365, 0.6552]]}}, "values": {"formation_energy_eV_per_atom": -3.142, "energy_above_hull_meV_per_atom": 16, "cohesive_energy_eV_per_atom": 6.25, "band_gap_eV": 3.81, "gap_is_direct": false, "least_direct_gap_eV": 3.89, "density_g_per_cm3": 6.41, "volume_Å3_per_atom": 15.33, "magnetic_order": "none", "formation_energy_with_spin_orbit_eV_per_atom": -3.139, "band_gap_with_spin_orbit_eV": 3.81, "least_direct_gap_with_spin_orbit_eV": 3.89, "dimensions_of_bonding": 3, "is_polar": false, "nearest_neighbours_Å": {"Sb–O": 1.97, "La–O": 2.32}, "neighbours": {"La1": "8 O at 2.35 to 3.07 Å", "La2": "7 O at 2.40 to 2.65 Å", "La3": "7 O at 2.32 to 2.62 Å", "Sb1 and Sb2": "6 O at 1.97 to 2.06 Å [SbO₆ octahedron, angles 84 to 96°]", "O1, O2, O4 and O5": "1 Sb at 1.97 to 2.03 Å and 3 La at 2.45 to 2.74 Å", "O3": "2 Sb at 2.05 and 2.06 Å (147° apart) and 2 La at 2.62 and 3.07 Å", "O6 and O7": "4 La at 2.32 to 2.45 Å"}, "shortest_distances_of_other_pairs_Å": {"La–Sb": 3.66, "La–La": 3.76, "Sb–Sb": 3.93}, "lowest_mixture_of_other_formulas": [{"formula": "LaSbO4", "space_group": "P2_1/c", "share_of_atoms": 0.545, "formation_energy_eV_per_atom": -2.58, "structure_is_from": "the Materials Project"}, {"formula": "La2O3", "space_group": "P-3m1", "share_of_atoms": 0.455, "formation_energy_eV_per_atom": -3.683, "structure_is_from": "the Materials Project"}], "energy_above_that_mixture_meV_per_atom": -61}, "notes_on_the_results": {"notes": ["Through its 8 O, La1 shares edges with 9 La and 3 Sb. Through its 7 O, La2 shares edges with 8 La and 1 Sb, and corners with 1 La and 2 Sb. Through its 7 O, La3 shares edges with 7 La and 2 Sb, and corners with 1 La and 2 Sb. Through its 6 O, each Sb shares edges with 6 La, and corners with 4 La and 2 Sb (Sb–O–Sb 147°).", "The crystal lies 16 meV per atom above another structure of this formula, one from the Materials Project in space group Cmcm. That structure has a formation energy of −3.158 eV per atom and 15.0 Å³ per atom, and is listed with 22 atoms in its primitive cell. On its own mesh of k-points, that structure's gap is 3.6 eV in r²SCAN. The Materials Project or the COD lists a sample in that space group.", "The relaxed crystal is itself among the listed phases, one built by analogy with a form of Gd₃SbO₇.", "No moments survive from a start with parallel spins.", "The band gap is indirect, from the zone-boundary point k = (0.5, 0, 0) to Γ. The least direct gap lies at Γ. Here k is in the reciprocal axes of the conventional cell."]}, "run_times": {"relaxation_and_ground_state": ["The learned potential PET-MAD, first guess at the structure, which DFT may not use (22 atoms): 17 s on 4 vCPUs (AMD EPYC).", "r²SCAN single point, 2 runs (22 atoms): 11 s (36 k-points, spin-polarised) and 16 s (120 k-points) on 16 vCPUs (AMD EPYC).", "r²SCAN single point (22 atoms, 18 k-points): 14 s on 4 vCPUs (AMD EPYC).", "r²SCAN relaxation (22 atoms, 36 k-points, 6 steps): 15 s on 16 vCPUs (AMD EPYC).", "r²SCAN single point with band energies, 2 runs (22 atoms, 36 k-points): 15 s (bands at 44 k-points) and 21 s (bands at 117 k-points) on 16 vCPUs (AMD EPYC).", "r²SCAN+SOC single point with band energies (22 atoms, 18 k-points, bands at 12 k-points): 19 s on 16 vCPUs (AMD EPYC).", "Together these used 28 vCPU-minutes."]}}